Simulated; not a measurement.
{"formula": "LaOF", "space_group": "P4/nmm", "property": "band gap", "method": {"name": "HSE06, without phonons or spin–orbit coupling, but for the values that name the coupling", "program": "dft"}, "notes": ["HSE06's band edges were sought on its k-mesh, at points where the ground state's bands lie at or near their edges, and where its own levels pointed to a narrower gap. So a place that symmetry doesn't fix is usually taken from those bands, and is only rough.", "Coordinates of k are in the reciprocal axes of the conventional cell."], "structure": {"origin_choice": 2, "cell": {"a": 4.077, "c": 5.826}, "sites": [["La", "2c", 0.25, 0.25, 0.2156], ["O", "2a", 0.75, 0.25, 0], ["F", "2b", 0.75, 0.25, 0.5]], "relaxed_in": "r²SCAN", "starting_structure": "a calculated one from the Open Quantum Materials Database"}, "values": {"band_gap_eV": 6.36, "gap_type": "indirect", "valence_top_at": "near k = (0.27, 0.27, 0.48)", "conduction_bottom_at": "M", "least_direct_gap_eV": 6.46, "least_direct_gap_at": "near k = (0.35, 0.35, 0.5)", "band_gap_with_spin_orbit_eV": 6.36}, "ground_state": {"method": "r²SCAN", "program": "dft", "energy_above_hull_meV_per_atom": 0, "band_gap_eV": 5.05, "magnetic_order": "none"}, "notes_on_the_results": {"notes": ["Spin–orbit coupling doesn't change the gap in r²SCAN on this structure, and so is taken not to change HSE06's.", "The remaining notes are on the crystal's structure and ground state.", "The crystal's relaxation began in space group P2_1/m with 6 atoms in the primitive cell, and ended within 0.03 Å of the higher symmetry of space group P4/nmm."], "on_the_method": {"known_error": "In our tests on 19 crystals other than halides to which it gave over 6 eV, HSE06 missed the measured gap, mostly an edge of absorption, by 0.65 eV on average, and was usually too narrow."}}, "run_times": {"this_property": ["HSE06 single point with band energies (6 atoms, 64 k-points, bands at 4 k-points): 8 s on 16 vCPUs (Intel Xeon).", "r²SCAN+SOC single point with band energies (6 atoms, 96 k-points, with a search for the band edges over many further k-points): 6 s on 16 vCPUs (Intel Xeon).", "Together these used 3.7 vCPU-minutes.", "Of these, the runs added for a study of the band edges with spin–orbit coupling (methods run: r²SCAN+SOC) used 96 vCPU-seconds.", "A calculation may also rest on runs that weren't added for it."]}}